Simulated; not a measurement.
{"formula": "AuGaO2", "space_group": "R-3m", "property": "surface energy and band edges", "of": {"face": "(0 1 -1 5)", "termination": "half a plane of Au, with O at 0.92 Å beneath it as cut"}, "method": {"name": "r²SCAN on a slab, with HSE06 for the band edges that are marked so", "program": "dft", "known_error": "In our tests on ten faces, ionisation energies were on average 0.4 eV off in HSE06 and 0.8 in r²SCAN, and up to 1.1 and 1.7 too low (MgO), and seven faces' affinities 0.3 and 0.4 eV off on average, and up to 0.9 and 1.2; the surface energy is untested."}, "notes": ["The band edges given are the crystal's own.", "The surface stress is rough: in our test on one face of a metal, it went from 0.8 to 1.9 N/m with the mesh and the thickness.", "The cut leaves half of one plane on each side, and a face that ends in a whole plane can have very different values.", "The slab is bare and stoichiometric. A learned potential (PET-OMat) chose its cut and starting positions, from which r²SCAN relaxed it, with its middle held. A reconstruction may have been missed.", "The values leave out spin–orbit coupling."], "caution": "Some of these results are doubtful; see the notes after them.", "structure": {"cell": {"a": 3.003, "c": 18.48}, "sites": [["Au", "3a", 0, 0, 0], ["Ga", "3b", 0, 0, 0.5], ["O", "6c", 0, 0, 0.1132]], "relaxed_in": "r²SCAN", "starting_structure": "a calculated one from the Open Quantum Materials Database", "slab": {"atoms": 80, "thickness_A": 21.3, "surface_cell": {"a": 3.0, "b": 15.06, "gamma": 90.0}}}, "values": {"surface_energy_J_per_m2": 1.15, "ionisation_energy_eV": 5.17, "electron_affinity_eV": 4.93, "ionisation_energy_hse06_eV": 5.23, "electron_affinity_hse06_eV": 4.22, "work_function_eV": 5.15, "gap_at_face_eV": 0.0, "tensile_surface_stress_averaged_over_directions_N_per_m": 1.2, "outer_atoms_move_out_from_slab_middle_A": {"Au": -0.23}}, "ground_state": {"method": "r²SCAN", "program": "dft", "energy_above_hull_meV_per_atom": 3, "magnetic_order": "none"}, "notes_on_the_results": {"notes": ["The face has states of its own at the Fermi level. Moments or a larger reconstruction could open a gap and lower the energy.", "HSE06 was run on a mesh that is coarse for a slab with no gap, so its band edges are less sure.", "HSE06 changes the step in potential across the face by 0.4 eV, far more than usual, so its band edges are less sure.", "The cut breaks 8.8 Ga–O (2.00 Å) and 4.4 Au–O (2.09 Å) bonds per nm², besides 8.8 Au–Au (3.00 Å) contacts, for the two new faces together.", "The remaining notes are on the crystal's structure and ground state.", "In r²SCAN, a gap as narrow as this crystal's is often half the real one, or less."]}, "run_times": {"this_property": ["The learned potential PET-OMat, first guess at the structure, which DFT may not use (4 atoms): 10 s on 4 vCPUs (Intel Xeon).", "The learned potential PET-OMat, screening and relaxations of candidate slabs, 3 runs (at most 128 atoms): from 19 s (1 face) to 2.0 min (12 faces) on 16 vCPUs (AMD EPYC), summing to 3.6 min.", "r²SCAN relaxation in a fixed cell, 7 runs (cell with vacuum): from 19 s (28 atoms, 20 k-points, 4 steps) to 3.1 min (80 atoms, 36 k-points, 4 steps) on 16 vCPUs (Intel Xeon), summing to 7.6 min.", "r²SCAN single point, 10 runs: from 11 s (28 atoms, 30 k-points, cell with vacuum) to 5.2 min (80 atoms, 72 k-points, cell with vacuum) on 16 vCPUs, summing to 16 min.", "r²SCAN single point, 6 runs: from 13 s (4 atoms, 640 k-points) to 83 s (4 atoms, 4,464 k-points) on 4 vCPUs (Intel Xeon), summing to 3.2 min.", "r²SCAN single point with band energies, 2 runs (cell with vacuum): 42 s (32 atoms, 50 k-points, bands at 28 k-points) and 87 s (44 atoms, 30 k-points, bands at 29 k-points) on 16 vCPUs (Intel Xeon).", "r²SCAN single point with band energies, 2 runs (4 atoms, bands at 1 k-point): 5 s (432 k-points) and 5 s (400 k-points) on 4 vCPUs (Intel Xeon).", "HSE06 single point with band energies (4 atoms, 432 k-points, bands at 1 k-point): 16 s on 16 vCPUs (Intel Xeon).", "HSE06 single point, 3 runs (cell with vacuum): from 76 s (28 atoms, 12 k-points) to 8.4 min (56 atoms, 14 k-points) on 16 vCPUs (Intel Xeon), summing to 11 min.", "Together these used 11 vCPU-hours.", "These runs were for 4 cuts of its faces together."]}}